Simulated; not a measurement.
{"formula": "RbScSe2", "space_group": "P6_3/mmc", "property": "relaxed structure and formation energy", "method": {"name": "r²SCAN+rVV10", "program": "dft"}, "notes": ["A learned potential took the relaxation's first steps, and DFT finished it. No distortion of lower symmetry was looked for, except any that an order of spins or orbitals brings, so the crystal may be unstable against one.", "The hull is built from a list of measured and predicted phases of these elements, in the same method. Most of those were relaxed by a learned potential and then loosely by DFT, which in a few left the potential's cell as it was.", "In our tests the cohesive energies of 22 transition metals missed by 0.4 eV per atom on average, and a compound carries its elements' errors in proportion.", "The formation energy is relative to bcc Rb, hcp Sc (ferromagnetic in r²SCAN+rVV10, unlike the real metal; the moments lower that metal by about 40 meV per Sc atom) and trigonal Se.", "The gap in r²SCAN+rVV10 is typically 20 to 30% too narrow, by our tests."], "values": {"formation_energy_eV_per_atom": -1.867, "energy_above_hull_meV_per_atom": 0, "cohesive_energy_eV_per_atom": 4.48, "band_gap_eV": 1.75, "gap_is_direct": false, "least_direct_gap_eV": 2.42, "density_g_per_cm3": 4.42, "volume_Å3_per_atom": 27.07, "magnetic_order": "none", "dimensions_of_bonding": 3, "is_polar": false, "nearest_neighbours_Å": {"Sc–Se": 2.74, "Rb–Se": 3.36}, "neighbours": {"Rb": "6 Se at 3.36 Å [distorted RbSe₆ trigonal prism]", "Sc": "6 Se at 2.74 Å [ScSe₆ octahedron, angles 86 to 94°]", "Se": "3 Sc at 2.74 Å and 3 Rb at 3.36 Å"}, "shortest_distances_of_other_pairs_Å": {"Rb–Rb": 3.99, "Sc–Sc": 3.99}, "lowest_mixture_of_other_formulas": [{"formula": "RbSc3Se5", "space_group": "C2/m", "share_of_atoms": 0.562, "formation_energy_eV_per_atom": -1.951, "structure_is_by_analogy": true}, {"formula": "Rb3ScSe3", "space_group": "C2/m", "share_of_atoms": 0.438, "formation_energy_eV_per_atom": -1.613, "structure_is_from": "Alexandria"}], "energy_above_that_mixture_meV_per_atom": -64}, "structure": {"cell": {"a": 3.993, "c": 15.685}, "sites": [["Rb", "2c", "1/3", "2/3", 0.25], ["Sc", "2a", 0, 0, 0], ["Se", "4f", "1/3", "2/3", 0.594]], "relaxed_in": "r²SCAN+rVV10", "before_relaxation": {"source": "a calculated one from the Alexandria database", "space_group": "P6_3/mmc", "cell": {"a": 4.04, "c": 15.842}, "sites": [["Rb", "2c", "1/3", "2/3", 0.25], ["Sc", "2a", 0, 0, 0], ["Se", "4f", "1/3", "2/3", 0.5932]]}}, "notes_on_the_results": {"notes": ["Through its 6 Se, Sc shares edges with 6 Sc. That count leaves out Rb.", "Another structure of this formula, one built by analogy with a form of RbLuSe₂, in space group R-3m, is level with the crystal, and has nearly the same volume.", "No moments survive from a start with parallel spins.", "The band gap is indirect, from Γ to M. The least direct gap lies at Γ."], "on_the_method": {"known_error": "On compounds with a large volume per atom in our tests, it missed measured formation enthalpies by 0.06 eV per atom and volumes by 1.7% on average. Its competing phases and elements may have used any of our builds. Put on one zero, their energies agreed within 0.13 meV per atom in nine of ten, but about one magnetic run in fifty ended in another state."}}, "run_times": {"relaxation_and_ground_state": ["The learned potential PET-MAD, first guess at the structure, which DFT may not use (8 atoms): 10 s on 4 vCPUs (Intel Xeon).", "r²SCAN+rVV10 single point, 2 runs (8 atoms): 9 s (72 k-points, spin-polarised) and 9 s (300 k-points) on 4 vCPUs (Intel Xeon).", "r²SCAN+rVV10 relaxation (8 atoms, 72 k-points, 5 steps): 7 s on 4 vCPUs (Intel Xeon).", "r²SCAN+rVV10 single point with band energies, 3 runs (8 atoms, 72 k-points): from 9 s (bands at 10 k-points) to 12 s (bands at 56 k-points) on 4 vCPUs (Intel Xeon), summing to 31 s.", "Together these used 4.4 vCPU-minutes."]}}